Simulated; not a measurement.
{"formula": "ZnSnTeO6", "space_group": "P-31c", "property": "spin–orbit splittings at the band edges", "method": {"name": "r²SCAN with spin–orbit coupling", "program": "dft", "known_error": "In our tests on 11 semiconductors with no atom heavier than tellurium, r²SCAN's split-off energies were typically 5% under the measured ones (in Carrier and Wei, arXiv:cond-mat/0403409), while its gaps are usually too narrow, and its spin splittings have had only one test against measurement (Sakano et al., arXiv:1205.3005)."}, "notes": ["The bands, and so the gap, were made self-consistent with spin–orbit coupling, with no atom moved.", "The crystal has an inversion, which with time reversal keeps every level twofold, so no band's spins are split.", "Coordinates of k are in the reciprocal axes of the conventional cell.", "The remaining notes are on the crystal's structure and ground state.", "The gap of an oxide of Zn, Cd, In or tetravalent Sn in r²SCAN is often half the real one."], "values": {"r²SCAN_gap_without_the_coupling_eV": 2.15, "r²SCAN_gap_with_the_coupling_eV": 2.15, "valence_top_at": "near k = (0.67, −0.33, 0.33)", "conduction_bottom_at": "Γ", "valence_spin_splitting_meV": 0, "valence_spin_splitting_coefficient_α_eV_Å": 0, "conduction_spin_splitting_meV": 0, "conduction_spin_splitting_coefficient_α_eV_Å": 0}, "structure": {"cell": {"a": 5.208, "c": 8.935}, "sites": [["Zn", "2b", 0, 0, 0], ["Sn", "2c", "1/3", "2/3", 0.25], ["Te", "2d", "2/3", "1/3", 0.25], ["O", "12i", 0.019, 0.3602, 0.631]], "relaxed_in": "r²SCAN", "starting_structure": "a guess, made by putting other elements into a known structure and scaling its cell"}, "ground_state": {"method": "r²SCAN", "program": "dft", "energy_above_hull_meV_per_atom": 72, "magnetic_order": "none"}, "notes_on_the_results": {"notes": ["Without the coupling, neither edge is a threefold level that lies clear of the other bands, so no split-off energy is given.", "The remaining notes are on the crystal's structure and ground state.", "The crystal lies 72 meV per atom above another structure of this formula, one built by analogy with a form of MnSnTeO₆, in space group P321."]}, "run_times": {"this_property": ["r²SCAN+SOC single point with band energies (18 atoms, 48 k-points, with a search for the band edges over many further k-points): 14 s on 16 vCPUs (AMD EPYC)."]}}